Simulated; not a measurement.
{"material": "amorphous SiO₂/largely crystalline HfO₂ with an oxide layer of 75% Ce and 25% Tc", "family": "dipole layers between amorphous silica and largely crystalline hafnia", "design": {"dopant": "Ce", "codopant": "Tc", "share": 25}, "added_cations_1e14_per_cm2": {"Ce": 5.44, "Tc": 1.81}, "method": "Learned potentials made this structure. NEP89 quenched the two films, and PET-MAD relaxed them, and then, with every mass set to 25 u, melted the middle of the stack at 5000 K, held it at 3200 K for 4.5 ps, cooled it to 1400 K in 9 ps and then to 100 K, and relaxed it. r²SCAN at 500 eV (PAW, Γ point, dipole correction) then relaxed it for up to 12 steps, towards 0.12 eV/Å. Atoms tagged 0 stayed where the potentials put them, and those tagged 2 moved as one body. The undoped stacks' and crystalline oxides' values were calculated beforehand in the DFT code, with the same PAW files. A threshold shift is the vacuum step of a blank, which is the same stack with a layer of HfO₂, less this stack's. In trials with Tc alone, no chain of bonds joined the silica to the hafnia in 8 of 11 cells. The shift of such a cell is that of two separate faces with the oxide between them, and not of a bonded gate stack.", "check_against_measurements": "This method missed its check: for six elements, differences between mean shifts were 0.32 V off, where 0.25 was allowed and predicting no change gives 0.44. That supports a large change's direction, and not its size. The other quantities are unchecked. No measured shift was compared for Ce. No measured shift was compared for Tc.", "limits": "There is no silicon channel, gate metal or fixed charge, and the layer was put at the interface by hand. The potentials have no explicit long-range electrostatics. PET-MAD's energies favour large dipoles more than r²SCAN's do, so it probably exaggerates differences between layers. The slab's free faces can set its gap. The melt's height is fixed by an assumed volume for each oxide, which the added thickness mostly repeats.", "note": "This is one small glass. Its step scatters from glass to glass by 0.6 to 1.2 V, depending on the layer, so only the mean of many is a prediction. A state's shares are as the DFT code divides it among the atoms, and another division would give other shares.", "zero_of_the_shifts": "The blank only adds HfO₂ to HfO₂, which should shift nothing, yet its vacuum step lies 0.26 ± 0.05 V from that of the stack with no layer, for an unknown cause. So the zero of these shifts is unsure by about that much, and those from the blank were mostly more negative than the measured ones.", "threshold_shift_of_all_cells_V": {"mean": -0.52, "standard_error": 0.061, "cells": 114, "mean_from_the_stack_with_no_layer": -0.253}, "r2SCAN": {"vacuum_step_hafnia_less_silica_eV": -0.827, "slab_gap_eV": 0.797, "highest_filled_state_shares": {"O": 0.94, "Si": 0.01, "Hf": 0.05, "Ce": 0.01, "Tc": 0.0}, "lowest_empty_state_shares": {"O": 0.47, "Si": 0.01, "Hf": 0.0, "Ce": 0.06, "Tc": 0.46}, "threshold_shift_V": -0.403, "largest_force_left_eV_per_angstrom": 0.118, "dopants": {"Ce": {"effective_coordination_number": 5.13, "oxygen_bond_angstrom": 2.224, "share_of_its_oxygens_on_Si": 0.34, "share_of_its_oxygens_on_Hf": 0.45}, "Tc": {"effective_coordination_number": 4.16, "oxygen_bond_angstrom": 1.742, "share_of_its_oxygens_on_Si": 0.11, "share_of_its_oxygens_on_Hf": 0.22}}, "Si_O_Si_bridges": 41, "oxygens_on_one_Si": 14, "O_O_bonds": 0}, "structure_from_the_learned_potentials": {"cell_angstrom": [10.5, 10.5, 30.0], "elements": "O Si O O Si Si O O O O O Si O Si O Si O O Si O O O O Si Si O Si O Si O Si O O O Si Si O O Si O O O Si O Si O Si Si Si O O O Si Si O O O Si O O O O O O O Si O O O O O O O O O Hf Hf O O O O O O O O Hf O O O O O O O Hf O O O O O O Hf Hf O O O O Hf O Hf Hf O O O Hf Hf O O O O Hf O O O Hf O Hf O O O Hf Hf Hf O Hf O Hf O Hf Hf Hf Hf O O Hf O O O Ce Tc Ce Ce O O O Tc Ce O O O O O Ce O O O O Ce O O O O", "tags": "100000110010011000101101101111001010101110010001001100001110001000001010212211122222122112221212211112211111122111121221112122222222221111221111111111111111111111111111111", "positions_angstrom": [[8.523, 9.429, 9.663], [5.124, 1.172, 6.236], [5.323, 3.706, 8.574], [8.865, 1.651, 5.939], [7.66, 2.62, 6.458], [10.136, 1.412, 6.91], [7.32, 2.645, 12.562], [3.493, 0.3, 10.606], [8.237, 4.099, 6.206], [4.528, 6.225, 8.58], [9.815, 10.195, 11.934], [8.641, 9.618, 8.066], [7.549, 8.554, 5.215], [3.534, 0.724, 12.178], [2.496, 1.936, 12.421], [0.167, 6.698, 8.601], [8.772, 8.165, 7.364], [3.753, 8.69, 9.042], [2.759, 9.905, 9.463], [9.89, 0.076, 7.788], [9.393, 3.939, 10.32], [5.037, 1.188, 12.565], [0.75, 8.021, 7.804], [8.714, 0.055, 10.834], [2.788, 9.362, 14.626], [2.434, 0.303, 8.1], [1.134, 7.761, 11.035], [10.42, 7.09, 10.131], [2.804, 5.191, 11.358], [4.12, 3.989, 15.964], [5.025, 7.752, 8.625], [9.002, 6.321, 5.396], [6.053, 1.949, 10.311], [10.246, 2.674, 7.938], [7.588, 3.681, 17.69], [6.013, 2.256, 8.771], [6.189, 3.378, 18.475], [3.163, 4.462, 7.177], [10.016, 2.63, 9.594], [3.319, 4.451, 9.999], [7.292, 0.148, 11.647], [3.552, 1.296, 5.856], [1.809, 5.321, 6.875], [5.196, 7.707, 12.411], [9.44, 5.14, 6.424], [1.423, 5.681, 8.428], [2.34, 0.419, 6.49], [1.209, 2.736, 11.868], [8.935, 7.883, 5.756], [7.305, 10.165, 7.342], [1.55, 9.153, 10.27], [8.946, 10.421, 15.318], [4.047, 4.688, 8.569], [1.264, 8.144, 6.255], [5.156, 1.198, 7.874], [0.493, 4.634, 6.154], [7.939, 7.973, 12.206], [6.432, 1.526, 11.822], [3.071, 7.75, 14.622], [9.471, 5.82, 7.902], [0.996, 1.225, 6.085], [10.416, 8.448, 5.352], [7.808, 2.684, 16.404], [2.024, 6.709, 6.008], [6.22, 2.295, 5.746], [6.49, 9.203, 6.294], [7.465, 2.416, 8.062], [5.609, 8.139, 7.149], [0.571, 7.846, 12.534], [2.268, 9.375, 5.968], [0.958, 2.308, 10.305], [5.518, 10.246, 5.559], [4.479, 5.036, 24.735], [0.153, 6.631, 19.099], [6.963, 10.285, 22.968], [8.438, 3.286, 24.354], [4.338, 8.606, 17.269], [5.412, 8.603, 21.046], [0.153, 10.337, 19.1], [1.713, 3.282, 22.969], [4.481, 8.534, 24.732], [6.96, 3.287, 22.972], [9.686, 3.294, 22.767], [4.481, 1.535, 24.732], [8.467, 1.689, 20.889], [5.848, 5.036, 23.262], [4.439, 10.288, 22.775], [8.402, 5.07, 20.725], [0.191, 8.561, 17.381], [1.714, 6.782, 22.971], [2.039, 1.53, 24.782], [9.733, 1.538, 24.721], [9.324, 7.332, 15.152], [0.6, 5.033, 23.254], [2.548, 7.102, 20.209], [7.293, 8.537, 24.783], [2.038, 5.03, 24.784], [0.505, 1.348, 21.084], [3.582, 4.846, 19.74], [5.718, 1.34, 21.106], [9.472, 3.366, 20.537], [0.603, 8.532, 23.252], [4.435, 6.788, 22.776], [0.864, 3.314, 19.49], [5.22, 9.923, 18.69], [0.456, 5.124, 21.185], [9.328, 10.459, 20.683], [10.352, 1.326, 17.033], [4.491, 6.675, 20.527], [0.604, 1.532, 23.251], [7.294, 1.535, 24.782], [10.372, 2.534, 12.768], [6.8, 5.649, 11.373], [1.277, 8.471, 19.231], [1.567, 1.431, 19.339], [2.039, 8.534, 24.782], [3.631, 9.914, 15.902], [6.962, 6.785, 22.972], [1.716, 10.283, 22.966], [1.623, 5.222, 19.534], [8.847, 3.439, 18.655], [7.749, 8.338, 17.381], [9.732, 5.038, 24.728], [9.428, 6.703, 20.744], [9.734, 8.534, 24.723], [8.439, 6.784, 24.356], [4.434, 3.291, 22.777], [9.686, 6.786, 22.767], [7.292, 5.035, 24.785], [3.184, 3.281, 24.361], [8.44, 10.284, 24.352], [5.851, 1.535, 23.261], [9.689, 10.286, 22.767], [3.186, 10.282, 24.358], [8.229, 8.36, 20.572], [7.478, 6.773, 15.984], [3.354, 1.75, 20.189], [4.38, 10.434, 20.56], [3.185, 6.782, 24.361], [5.852, 8.536, 23.26], [6.859, 8.731, 19.152], [5.693, 5.174, 21.167], [7.602, 5.229, 17.125], [9.35, 10.046, 17.332], [6.586, 5.991, 14.316], [1.538, 4.943, 17.428], [8.106, 10.367, 18.92], [4.479, 6.034, 14.4], [2.461, 3.765, 16.351], [9.747, 9.061, 13.722], [9.532, 2.225, 15.329], [2.392, 6.731, 11.027], [9.025, 1.415, 10.044], [1.167, 9.33, 14.885], [6.55, 7.324, 11.472], [1.099, 7.047, 15.999], [3.138, 10.027, 13.193], [2.607, 7.718, 17.594], [6.205, 7.91, 9.78], [5.461, 7.472, 16.088], [5.343, 7.295, 18.809], [8.831, 4.176, 12.415], [2.535, 2.546, 17.613], [0.303, 8.544, 21.072], [3.939, 5.194, 12.511], [1.504, 4.353, 11.901], [5.092, 3.28, 20.261], [2.647, 9.942, 19.549], [2.236, 5.438, 15.156], [9.146, 4.212, 14.394], [1.544, 2.903, 15.205]]}, "structure_after_r2SCAN": {"cell_angstrom": [10.5, 10.5, 30.0], "elements": "O Si O O Si Si O O O O O Si O Si O Si O O Si O O O O Si Si O Si O Si O Si O O O Si Si O O Si O O O Si O Si O Si Si Si O O O Si Si O O O Si O O O O O O O Si O O O O O O O O O Hf Hf O O O O O O O O Hf O O O O O O O Hf O O O O O O Hf Hf O O O O Hf O Hf Hf O O O Hf Hf O O O O Hf O O O Hf O Hf O O O Hf Hf Hf O Hf O Hf O Hf Hf Hf Hf O O Hf O O O Ce Tc Ce Ce O O O Tc Ce O O O O O Ce O O O O Ce O O O O", "tags": "100000110010011000101101101111001010101110010001001100001110001000001010212211122222122112221212211112211111122111121221112122222222221111221111111111111111111111111111111", "positions_angstrom": [[8.472, 9.492, 9.661], [5.124, 1.172, 6.236], [5.323, 3.706, 8.574], [8.865, 1.651, 5.939], [7.66, 2.62, 6.458], [10.136, 1.412, 6.91], [7.344, 2.775, 12.546], [3.548, 0.383, 10.525], [8.237, 4.099, 6.206], [4.528, 6.225, 8.58], [9.937, 10.219, 11.78], [8.641, 9.618, 8.066], [7.549, 8.554, 5.215], [3.582, 0.805, 12.094], [2.508, 1.981, 12.362], [0.167, 6.698, 8.601], [8.772, 8.165, 7.364], [3.753, 8.69, 9.042], [2.791, 9.93, 9.453], [9.89, 0.076, 7.788], [9.426, 4.031, 10.25], [5.064, 1.293, 12.532], [0.75, 8.021, 7.804], [8.741, 0.127, 10.807], [2.842, 9.396, 14.455], [2.434, 0.303, 8.1], [1.19, 7.771, 10.994], [10.436, 7.118, 10.124], [2.816, 5.198, 11.299], [4.256, 3.945, 15.545], [5.025, 7.752, 8.625], [9.002, 6.321, 5.396], [6.122, 1.931, 10.301], [10.246, 2.674, 7.938], [7.689, 3.724, 17.365], [6.013, 2.256, 8.771], [6.282, 3.432, 18.117], [3.163, 4.462, 7.177], [10.02, 2.685, 9.576], [3.285, 4.408, 9.961], [7.397, 0.241, 11.745], [3.552, 1.296, 5.856], [1.809, 5.321, 6.875], [5.22, 7.778, 12.354], [9.44, 5.14, 6.424], [1.423, 5.681, 8.428], [2.34, 0.419, 6.49], [1.213, 2.779, 11.824], [8.935, 7.883, 5.756], [7.305, 10.165, 7.342], [1.596, 9.178, 10.27], [8.977, 10.46, 15.066], [4.047, 4.688, 8.569], [1.264, 8.144, 6.255], [5.156, 1.198, 7.874], [0.493, 4.634, 6.154], [8.024, 7.909, 12.025], [6.492, 1.61, 11.841], [3.102, 7.777, 14.436], [9.471, 5.82, 7.902], [0.996, 1.225, 6.085], [10.416, 8.448, 5.352], [7.877, 2.743, 16.067], [2.024, 6.709, 6.008], [6.22, 2.295, 5.746], [6.49, 9.203, 6.294], [7.465, 2.416, 8.062], [5.609, 8.139, 7.149], [0.664, 7.807, 12.504], [2.268, 9.375, 5.968], [0.964, 2.36, 10.267], [5.518, 10.246, 5.559], [4.696, 5.107, 24.399], [0.358, 6.692, 18.759], [7.18, 10.355, 22.632], [8.655, 3.356, 24.018], [4.471, 8.671, 17.051], [5.628, 8.669, 20.716], [0.339, 10.424, 18.763], [1.931, 3.352, 22.633], [4.698, 8.604, 24.396], [7.178, 3.357, 22.636], [9.903, 3.364, 22.431], [4.699, 1.606, 24.396], [8.686, 1.758, 20.557], [6.066, 5.107, 22.926], [4.656, 10.358, 22.439], [8.603, 5.148, 20.391], [0.305, 8.606, 17.098], [1.931, 6.852, 22.635], [2.256, 1.6, 24.446], [9.95, 1.608, 24.385], [9.441, 7.346, 14.946], [0.817, 5.103, 22.918], [2.734, 7.187, 19.895], [7.51, 8.607, 24.447], [2.255, 5.1, 24.448], [0.721, 1.405, 20.764], [3.766, 4.932, 19.423], [5.92, 1.393, 20.754], [9.662, 3.443, 20.198], [0.82, 8.602, 22.915], [4.652, 6.858, 22.44], [1.032, 3.375, 19.142], [5.426, 10.003, 18.387], [0.661, 5.189, 20.846], [9.531, 10.526, 20.373], [10.461, 1.376, 16.679], [4.662, 6.743, 20.228], [0.821, 1.602, 22.915], [7.511, 1.605, 24.446], [10.351, 2.57, 12.679], [6.701, 5.609, 11.238], [1.458, 8.55, 18.92], [1.765, 1.494, 19.042], [2.256, 8.604, 24.446], [3.73, 9.952, 15.69], [7.18, 6.855, 22.636], [1.933, 10.353, 22.63], [1.817, 5.286, 19.201], [8.952, 3.497, 18.323], [7.876, 8.385, 17.088], [9.949, 5.108, 24.392], [9.638, 6.765, 20.422], [9.951, 8.604, 24.387], [8.656, 6.854, 24.019], [4.651, 3.361, 22.441], [9.903, 6.857, 22.43], [7.509, 5.105, 24.449], [3.401, 3.352, 24.025], [8.657, 10.354, 24.016], [6.068, 1.605, 22.924], [9.906, 10.356, 22.43], [3.403, 10.352, 24.022], [8.441, 8.417, 20.261], [7.585, 6.845, 15.719], [3.526, 1.797, 19.914], [4.57, 10.504, 20.25], [3.403, 6.852, 24.025], [6.069, 8.606, 22.924], [7.032, 8.796, 18.882], [5.886, 5.244, 20.827], [7.677, 5.281, 16.807], [9.492, 10.113, 17.049], [6.744, 6.174, 13.946], [1.717, 5.002, 17.111], [8.271, 10.421, 18.631], [4.573, 6.072, 14.233], [2.593, 3.795, 15.999], [9.803, 9.094, 13.562], [9.611, 2.271, 15.017], [2.44, 6.735, 10.935], [9.009, 1.498, 10.031], [1.229, 9.408, 14.723], [6.556, 7.281, 11.447], [1.204, 7.066, 15.78], [3.196, 10.045, 13.022], [2.738, 7.729, 17.287], [6.218, 7.906, 9.773], [5.55, 7.512, 15.808], [5.498, 7.371, 18.497], [8.823, 4.374, 12.319], [2.688, 2.604, 17.29], [0.512, 8.627, 20.735], [4.016, 5.205, 12.379], [1.519, 4.394, 11.882], [5.252, 3.348, 19.951], [2.876, 9.995, 19.126], [2.371, 5.429, 14.855], [9.291, 4.413, 14.234], [1.596, 2.935, 14.918]]}, "run_times": ["melt and quench of 2 cells with the learned potential PET-MAD, 64 runs (171 atoms): 2,659 to 7,281 s each on 4 vCPUs (AMD EPYC, Intel Xeon).", "r²SCAN relaxation, 127 runs (171 atoms): 703 to 15,956 s each on 16 vCPUs (AMD EPYC, Intel Xeon).", "HSE06 single point, 4 runs (171 atoms): 905 to 3,491 s each on 16 vCPUs (AMD EPYC, Intel Xeon).", "r²SCAN relaxation, with no result as it passed its time limit: 21,604 s on 16 vCPUs (AMD EPYC)."]}